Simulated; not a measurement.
{"formula": "Mn3GeI8", "space_group": "R-3m", "property": "magnetic ground state among collinear orders", "method": {"name": "r²SCAN+U+rVV10 (U = 1.7 eV on Mn)", "program": "dft", "known_error": "On oxides and halides with a U in our tests, it told rightly whether a magnet has a net moment or is an antiferromagnet in 158 of 184, missed measured ordered moments by 0.3 μB on average, and gave an order to 10 of 11 that really have none. Its competing phases and elements may have used any of our builds. Put on one zero, their energies agreed within 0.13 meV per atom in nine of ten, but about one magnetic run in fifty ended in another state."}, "notes": ["The moments are spins alone, and a site's is that within a sphere whose radius is about 0.4 of its atom's shortest bond.", "A label such as I1 counts that element's sites, in the structure's order.", "The values with spin–orbit coupling rest on a further run, with no atom moved and the spins started along c. All the others leave it out.", "In our tests on five chlorides and bromides, the gap in r²SCAN with a U was up to 1.5 eV too narrow."], "caution": "Some of these results are doubtful; see the notes after them.", "structure": {"cell": {"a": 8.335, "c": 20.613}, "sites": [["Mn", "9d", 0.5, 0, 0.5], ["Ge", "3b", 0, 0, 0.5], ["I", "6c", 0, 0, 0.2472], ["I", "18h", 0.1634, 0.8366, 0.0847]], "relaxed_in": "r²SCAN+U+rVV10 (U = 1.7 eV on Mn)", "starting_structure": "a calculated one from the Alexandria database"}, "values": {"magnetic_order": "antiferromagnetic", "kind_of_order_is_decided_in_this_method": true, "net_moment_μB_per_formula_unit": 0.0, "site_moments_μB": {"Mn": [4.63, -4.63], "I1": [0.05, -0.05], "I2": [0.04, -0.04]}, "with_spin_orbit": {"sizes_of_spin_moments_μB": {"Mn": 4.63}}, "without_it_on_the_same_k_points": {"sizes_of_spin_moments_μB": {"Mn": 4.63}}, "list_of_orders": [{"order": "the ground state's order (spins opposed in none of the Mn–Mn pairs at 4.17 Å, none at 7.22 Å and all at 7.29 Å)", "energy_meV_per_magnetic_atom": -1.3}, {"order": "spins opposed in 2/3 of the Mn–Mn pairs at 4.17 Å, 1/3 at 7.22 Å and 1/3 at 7.29 Å", "energy_meV_per_magnetic_atom": -0.1}, {"order": "parallel spins", "energy_meV_per_magnetic_atom": 0}, {"order": "spins opposed in 2/3 of the Mn–Mn pairs at 4.17 Å, 2/3 at 7.22 Å and 1/3 at 7.29 Å", "energy_meV_per_magnetic_atom": 0.6}]}, "ground_state": {"method": "r²SCAN+U+rVV10", "program": "dft", "energy_above_hull_meV_per_atom": 2}, "notes_on_the_results": {"notes": ["By their coarse meshes of k-points, the list's energies can be several meV off.", "The crystal's relaxation began in space group C2/m with 12 atoms in the primitive cell, and ended within 0.03 Å of the higher symmetry of space group R-3m.", "Spins are parallel out to 7.22 Å, and opposed in all of the Mn–Mn pairs at 7.28 Å and in none at 8.34 Å. The spins form alternating (001) layers, 6.9 Å apart.", "This is the lowest state found from ten collinear starts. The list's distances and energies, per Mn, are from rougher runs with fewer k-points, on the structure relaxed from parallel spins. With the two compared states relaxed and with the full k-points, this state lies 1.3 meV per Mn below parallel spins. The list leaves out further states, from +1.3 up."]}}